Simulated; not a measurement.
{"formula": "SrCa2Ni9", "space_group": "R-3m", "property": "Bader charges", "method": {"name": "r²SCAN, with Bader's analysis of the density", "program": "our DFT code", "known_error": "In our tests on over 100 crystals, our DFT code's and VASP's mean charges of an element differed by 0.01 e in the median, and by about 0.3 e at most, in perchlorates, where our DFT code's match a calculation with all the electrons."}, "notes": ["Sites are numbered by element in the order of the structure's list, and are given only where an element's atoms differ by 0.05 e or more.", "A Bader charge is not an oxidation state: in a salt it's usually smaller, and in an alloy it also counts how the atoms share the space.", "Our own script averages the atoms' charges, and gives any maximum of the density on a bond between two like atoms of a non-metal or metalloid to those atoms.", "Electrons between the atoms, as in an electride, count as an atom's unless the density has a maximum there.", "The remaining notes are on the crystal's structure and ground state.", "r²SCAN can give a metal moments that are too large, or that the real one lacks, and can choose the wrong order."], "caution": "The crystal's structure or ground state is in some doubt; see the notes after the results.", "values": {"mean_charges_e": {"Sr": 1.27, "Ca": 1.27, "Ni": -0.42}, "charges_of_unlike_sites_e": {"Ni1": -0.58, "Ni2": -0.23, "Ni3": -0.46}, "mean_basin_volumes_Å3": {"Sr": 15.8, "Ca": 12.5, "Ni": 14.9}}, "structure": {"cell": {"a": 5.019, "c": 24.02}, "sites": [["Sr", "3a", 0, 0, 0], ["Ca", "6c", 0, 0, 0.141], ["Ni", "3b", 0, 0, 0.5], ["Ni", "6c", 0, 0, 0.3319], ["Ni", "18h", 0.165, 0.835, 0.4145]], "relaxed_in": "r²SCAN", "starting_structure": "a calculated one from the Alexandria database"}, "ground_state": {"method": "r²SCAN", "program": "our DFT code", "energy_above_hull_meV_per_atom": 26, "magnetic_order": "ferromagnetic", "kind_of_order_is_decided_in_this_method": false}, "notes_on_the_results": {"notes": ["The remaining notes are on the crystal's structure and ground state.", "The magnetic order is undecided, since the lowest states are too close to rank with confidence."]}, "run_times": {"this_property": ["Our DFT code, r²SCAN single point with Bader charges (12 atoms, 512 k-points, spin-polarised): 22 s on 16 vCPUs (AMD EPYC)."]}}